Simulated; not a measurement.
{"formula": "SnO2", "space_group": "P4_2/mnm", "property": "dielectric response", "method": {"name": "r²SCAN perturbation theory, at 0 K", "program": "dft", "known_error": "In our tests against measurements, in r²SCAN, electronic permittivities of main-group and closed-shell compounds were typically 4% too high (65 crystals), and static ones under 20 were 4% off (85, mostly measured at room temperature)."}, "notes": ["The indices and the reflectance, at normal incidence, hold well below the gap and above the vibrations, and the polarisability is by Clausius and Mossotti's relation. A single permittivity is a mean over directions, and the single index and the reflectance follow from the mean electronic permittivity. The principal indices are listed lowest first, and the birefringence is their spread.", "Tensors have x along a and y in the plane of a and b, and a Born tensor is that of the atom at its site's listed position, with a row for each direction of the field.", "The listed frequencies are harmonic, at Γ and transverse, with each degenerate set given once. Stability away from Γ wasn't calculated.", "The values leave out spin–orbit coupling.", "The remaining notes are on the crystal's structure and ground state.", "The gap of an oxide of Zn, Cd, In or tetravalent Sn in r²SCAN is often half the real one."], "values": {"static_permittivity": 11.1, "electronic_permittivity": 4.12, "ionic_permittivity": 7.03, "refractive_index": 2.03, "principal_refractive_indices": [2.0, 2.0, 2.086], "birefringence": 0.086, "reflectance_below_the_gap": 0.115, "electronic_polarisability_Å3_per_formula_unit": 4.41, "static_permittivity_tensor": [[11.9, 0, 0], [0, 11.9, 0], [0, 0, 9.58]], "electronic_permittivity_tensor": [[4.0, 0, 0], [0, 4.0, 0], [0, 0, 4.35]], "born_charges_e": [{"site": "Sn", "mean": 4.27, "tensor": [[4.14, 0.44, 0], [0.44, 4.14, 0], [0, 0, 4.53]]}, {"site": "O", "mean": -2.14, "tensor": [[-2.07, -0.71, 0], [-0.71, -2.07, 0], [0, 0, -2.27]]}], "infrared_active_frequencies_cm-1": [241, 284, 460, 598], "permittivity_that_each_adds": [3.25, 0.87, 1.74, 1.16], "other_optical_frequencies_cm-1": [119, 151, 372, 466, 563, 624, 764], "highest_polar_longitudinal_frequency_cm-1": 743}, "measured": ["The measured highest zone-centre phonon that isn't an LO mode is 781 cm⁻¹ (quoted by Casali et al., Journal of Physics: Condensed Matter, 2013).", "The measured static permittivity is 9.58, along c, from infrared spectra, on a single crystal (quoted by Wang et al., arXiv:2401.12158, 2024).", "The measured static permittivity is 13.5, in the basal plane, from infrared spectra, on a single crystal (quoted by Wang et al., arXiv:2401.12158, 2024).", "The measured electronic permittivity is 4.17, along c, on a single crystal (quoted by Wang et al., arXiv:2401.12158, 2024).", "The measured electronic permittivity is 3.79, in the basal plane, on a single crystal (quoted by Wang et al., arXiv:2401.12158, 2024).", "The measured refractive index is 2.098, for visible light polarised along c (quoted by Fleischer et al., U.S. Geological Survey Bulletin 1627, 1984).", "The measured refractive index is 2.001, for visible light polarised in the basal plane (quoted by Fleischer et al., U.S. Geological Survey Bulletin 1627, 1984).", "A measured frequency includes anharmonicity, which a harmonic one leaves out, and a mode that the measurement doesn't see can lie higher.", "A static permittivity can change greatly with temperature where a phonon is soft.", "An index that is measured with visible or near-infrared light lies above its long-wavelength limit, and the more so the nearer the light is to the gap.", "Measured: electronic permittivity 4.05 (average over crystal directions).", "Measured: electronic permittivity 4 (rutile).", "Measured: highest zone-centre phonon 779.5 cm⁻¹ (rutile, powder, 80 K, Raman spectroscopy).", "Measured: highest zone-centre phonon 779.2 cm⁻¹ (rutile, powder, Raman).", "Measured: refractive index 2 (rutile, approximate).", "Measured: refractive index 2.09 (at 589 nm).", "Measured: refractive index 1.997 (at 589 nm).", "Measured: size of the birefringence 0.098 (cassiterite, at 589 nm).", "Measured: size of the birefringence 0.0973 (cassiterite, at 578 nm, 289 K).", "Measured: size of the birefringence 0.096 (cassiterite (tetragonal)).", "Measured: static permittivity 14 (cassiterite, natural mineral, dielectric-liquid separation method).", "Measured: static permittivity 14 (cassiterite, natural mineral grains)."], "structure": {"cell": {"a": 4.76, "c": 3.201}, "sites": [["Sn", "2a", 0, 0, 0], ["O", "4f", 0.3059, 0.3059, 0]], "relaxed_in": "r²SCAN", "starting_structure": "a calculated one from the Materials Project"}, "ground_state": {"method": "r²SCAN", "program": "dft", "energy_above_hull_meV_per_atom": 0, "magnetic_order": "none"}, "notes_on_the_results": {"notes": ["Of the 7.03 that the ions add to the mean permittivity, 3.25 comes from the vibration at 241 cm⁻¹ (kinetic energy 74% O and 26% Sn), 1.74 from that at 460 cm⁻¹ (79% O and 21% Sn) and 1.16 from that at 598 cm⁻¹ (93% O). The polar vibrations' mean frequency, weighted by what each adds and taken over inverse squares, is 300 cm⁻¹.", "The lowest optical vibration's kinetic energy is 100% O, and the highest one's 100% O.", "The structure's symmetry forbids piezoelectricity.", "The remaining notes are on the crystal's structure and ground state.", "The crystal's relaxation began in space group Pnnm with 6 atoms in the primitive cell, and ended within 0.03 Å of the higher symmetry of space group P4_2/mnm."]}, "run_times": {"this_property": ["r²SCAN DFPT Γ-point phonons, permittivity and Born charges with their ground state (6 atoms, 192 k-points, 768-point k-mesh for the field's response in a reduced basis): 1.8 min on 16 vCPUs (AMD EPYC)."]}}